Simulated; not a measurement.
{"formula": "AgAuCl4", "space_group": "C2/c", "property": "point defect", "of": {"defect": "interstitial Ag"}, "method": {"name": "r²SCAN+rVV10 supercell at one k-point, searched from several starting structures in PBEsol, corrected for its size, and set against HSE06's band edges", "program": "VASP 6.6.1, with our DFT code for the band edges and the permittivity, and pydefect 0.10.1 for the correction"}, "notes": ["Charges from +3 to −1 were calculated, in a supercell of 60 atoms whose images lie 11.8 Å apart. There, at one mean-value k-point, away from Γ, VASP relaxed twelve defect structures with PBEsol, and then, with r²SCAN+rVV10, the best at each charge that the defect held. A relaxation stops, often at its first step in the second functional, once it is predicted to gain under 4 meV more in the first or 8 meV in the second, and that gain is counted. One that runs out of steps may have up to 50 meV left. The size correction (after Kumagai and Oba) uses a static permittivity of 5.8 to 8.4 by axis.", "Where Ag has a partly filled d or f shell, its levels are less sure, since r²SCAN misplaces such a shell.", "Only its likeliest places were calculated, so a lower one may have been missed. Only the nearest neighbours are listed, so longer bonds may be left out.", "The remaining notes are on the crystal's structure and ground state.", "r²SCAN+rVV10 puts Cu's and Ag's filled d levels too high, so such a compound's gap is typically 1 to 2 eV too narrow, and can close."], "caution": "Some of these results are doubtful; see the notes after them.", "structure": {"cell": {"a": 12.405, "b": 4.024, "c": 13.041, "beta": 117.84}, "sites": [["Ag", "4e", 0, 0.4836, 0.25], ["Au", "4a", 0, 0, 0], ["Cl", "8f", 0.1206, 0.016, 0.4087], ["Cl", "8f", 0.1404, 0.3197, 0.6502]], "relaxed_in": "r²SCAN+rVV10", "starting_structure": "a measured one from the Crystallography Open Database"}, "values": {"host_band_gap_eV": 1.77, "stable_charges": [1, 0], "further_charges_may_be_stable": true, "transition_levels": [{"charges": "+1/0", "above_valence_band_eV": null, "below_conduction_band_eV": null}], "formation_energy_with_fermi_level_at_valence_band_top_eV": {"+1": -0.56, "0": null}, "formation_energy_with_fermi_level_in_mid_gap_eV": 0.33, "growth_for_these_energies": {"chemical_potentials_from_elements_at_0_K_eV": {"Ag": -0.65}, "in_equilibrium_with": ["elemental Au", "solid AgCl from the Materials Project"]}, "unpaired_electrons": {"+1": 0, "0": 1}}, "ground_state": {"method": "r²SCAN+rVV10", "program": "our DFT code", "energy_above_hull_meV_per_atom": 0, "magnetic_order": "none"}, "notes_on_the_results": {"notes": ["Aligned by the mean electrostatic potential, HSE06's valence-band top lies 0.74 eV below r²SCAN+rVV10's, and its conduction-band bottom 0.36 eV above r²SCAN+rVV10's, whose gap is 0.67 eV with the supercell's settings. These values leave out spin–orbit coupling, which widens the ground state's gap by 0.03 eV. Unless it is said below, a deep level stays put while those edges move, so its depth changes by that edge's shift.", "It isn't known whether the defect can turn negative.", "At a charge of +1, it has 4 Cl at 2.49 to 2.78 Å and 1 Ag at 2.97 Å, and one Ag atom has moved 1.2 Å away from it. At a charge of 0 the defect has the localised electron. 39% of its orbital is on one Au, with 50% in all on four Cl nearby. The Au's 4 bonds to Cl, of 2.31 Å, lengthen by 0.10 Å.", "By these energies the crystal can't form from Cl₂ at 1000 K and 1 bar (−1.20 eV for Cl), so the growth that needs the least of that gas is taken, whether or not it is the best. From its element at 0 K, whatever else that would form, it costs 0.65 eV less.", "The following capture's numbers are only for information, and aren't settled, since the energy of one of its two charges isn't. At a charge of 0 the defect can capture a hole from the valence-band top, which frees 1.09 eV. The atoms then move, by 4.5 amu^½ Å in mass-weighted distance, and give 0.43 eV to phonons, so the emission peaks at 0.66 eV. Of that relaxation, 0.11 eV is the correction for the cell's size, mostly for the ions' polarisation beyond it. The motion and its forces are only those within the cell. By the forces that set off that motion, the phonons' mean energy is 27 meV, and so the Huang–Rhys factor is 16. That makes the band 0.26 eV wide at half its height in the cold, and 0.37 eV at 300 K. The two states' parabolas cross 0.25 eV up, which is the classical barrier to capture without light. Any error in HSE06's gap passes into these energies.", "At a charge of 0 the electron is loosely trapped. In our tests such ones came out up to 1.1 eV deeper than in HSE06, so that charge's energy and levels aren't settled.", "These numbers aren't settled, and are only for information. With the Fermi level at the valence-band top, the formation energy came out at 0.54 eV at a charge of 0. A localised carrier's energy is from an orbital of the distorted cell without it, and moves with its band edge from r²SCAN to HSE06. Counted from the valence-band top, the runs put the level (+1/0) at 1.09 eV.", "With the Fermi level less than 0.56 eV above the valence-band top its energy is below zero, so it would form until it had pushed the Fermi level back."], "on_the_method": {"known_error": "This sort of defect wasn't checked systematically, but donors' levels deeper than 0.1 eV were 0.4 eV from measured ones on average, and anion vacancies' 0.6 eV; formation energies were 0.5 eV off for Schottky and Frenkel pairs, nearly all in halides, and a like calculation of neutral oxygen vacancies was 0.8 eV off."}}, "run_times": {"this_property": ["Our DFT code, r²SCAN single point, 2 runs (12 atoms): 18 s (36 k-points) and 40 s (162 k-points) on 4 vCPUs (AMD EPYC).", "Our DFT code, r²SCAN single point with band energies (12 atoms, 108 k-points, bands at 146 k-points): 13 s on 16 vCPUs (AMD EPYC).", "Our DFT code, r²SCAN single point with band energies (12 atoms, 108 k-points, bands at 5 k-points): 27 s on 4 vCPUs (AMD EPYC).", "Our DFT code, HSE06 single point with band energies (12 atoms, 64 k-points, bands at 1 k-point): 3.6 min on 16 vCPUs (Intel Xeon).", "Our DFT code, r²SCAN single point with band energies (12 atoms, 100 k-points, bands at 4 k-points): 12 s on 4 vCPUs (Intel Xeon).", "Our DFT code, r²SCAN DFPT Γ-point phonons, permittivity and Born charges with their ground state (12 atoms, 162 k-points, further k-points of its own for the field's response): 90 s on 16 vCPUs (Intel Xeon).", "pydefect, finite-size charge corrections, 19 runs: 2 to 3 s each on 4 vCPUs, summing to 53 s.", "Its runs, timed or not, include those on the perfect crystal, and any on an element, but not those behind its hull of competing phases."]}}